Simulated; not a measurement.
{"formula": "Ti6CrGa2", "space_group": "P-62m", "property": "relaxed structure and formation energy", "method": {"name": "r²SCAN", "program": "dft", "known_error": "On magnetic metals in our tests, it missed measured formation enthalpies by 0.08 eV per atom and volumes by 2% on average. Its competing phases and elements may have used any of our builds. Put on one zero, their energies agreed within 0.13 meV per atom in nine of ten, but about one magnetic run in fifty ended in another state."}, "notes": ["A learned potential took the relaxation's first steps, and DFT finished it. No distortion of lower symmetry was looked for, except any that an order of spins or orbitals brings, so the crystal may be unstable against one.", "The hull is built from a list of measured and predicted phases of these elements, in the same method. Most of those were relaxed by a learned potential and then loosely by DFT, which in a few left the potential's cell as it was.", "In our tests the cohesive energies of 22 transition metals missed by 0.4 eV per atom on average, and a compound carries its elements' errors in proportion.", "The states at the Fermi level are averaged over about 0.1 eV.", "A label such as Ti1 counts that element's sites, in the structure's order.", "Our list of phases has no other structure of this formula, so none was compared.", "r²SCAN puts the magnetic metals Cr, Fe and Co too low in energy beside many of their compounds, so one that has been made can seem unstable, most of all where that element is among its competing phases. In our tests, the formation energies of CoSb, Co₂P, Zr₂Co, HfCo₂, FeGe, FeSi and Cr₃Si lay about 0.1 to 0.2 eV per atom above measured ones, but those of Pt's alloys with Cr or Fe (CrPt₃, FePt, FePt₃ and Fe₃Pt) lay about as far below.", "r²SCAN can give a metal moments that are too large, or that the real one lacks, and can choose the wrong order."], "caution": "Some of these results are doubtful; see the notes after them.", "values": {"formation_energy_eV_per_atom": -0.237, "energy_above_hull_meV_per_atom": 71, "cohesive_energy_eV_per_atom": 4.38, "band_gap_eV": 0.0, "states_at_fermi_level_per_eV_per_atom": 0.62, "unenhanced_sommerfeld_coefficient_mJ_per_K2_per_mol_of_atoms": 1.45, "density_g_per_cm3": 5.36, "volume_Å3_per_atom": 16.47, "magnetic_order": "antiferromagnetic", "kind_of_order_is_decided_in_this_method": true, "net_moment_μB_per_formula_unit": 0.0, "dimensions_of_bonding": 3, "is_polar": false, "nearest_neighbours_Å": {"Ti–Cr": 2.51, "Ti–Ga": 2.74}, "neighbours": {"Ti1": "4 Ga at 2.77 Å, 1 Cr at 2.84 Å and 8 Ti (4 at 2.98, 2 at 3.01 and 2 at 3.18 Å)", "Ti2": "2 Cr at 2.51 Å, 2 Ga at 2.74 Å and 10 Ti at 2.98 to 3.36 Å", "Cr": "9 Ti (6 at 2.51 and 3 at 2.84 Å)", "Ga": "9 Ti (3 at 2.74 and 6 at 2.77 Å) and 2 Ga at 3.18 Å"}, "shortest_distances_of_other_pairs_Å": {"Cr–Cr": 3.18}, "lowest_mixture_of_other_formulas": [{"formula": "Ti3Ga", "space_group": "P6_3/mmc", "share_of_atoms": 0.889, "formation_energy_eV_per_atom": -0.346, "structure_is_from": "the Materials Project"}, {"formula": "Cr", "share_of_atoms": 0.111}], "energy_above_that_mixture_meV_per_atom": 71}, "structure": {"cell": {"a": 7.34, "c": 3.177}, "sites": [["Ti", "3f", 0.3874, 0, 0], ["Ti", "3g", 0.7357, 0, 0.5], ["Cr", "1a", 0, 0, 0], ["Ga", "2d", "1/3", "2/3", 0.5]], "relaxed_in": "r²SCAN", "before_relaxation": {"source": "a calculated one from the Alexandria database", "space_group": "P-62m", "cell": {"a": 7.313, "c": 3.164}, "sites": [["Ti", "3f", 0.3829, 0, 0], ["Ti", "3g", 0.7437, 0, 0.5], ["Cr", "1a", 0, 0, 0], ["Ga", "2d", "1/3", "2/3", 0.5]]}}, "notes_on_the_results": {"notes": ["The formation energy is relative to ω-Ti (lower in r²SCAN than its usual form), antiferromagnetic bcc Cr and α-Ga.", "In its magnetic order, a distortion shifts atoms by up to 0.01 Å, which is averaged out in the structure that is given."]}, "run_times": {"relaxation_and_ground_state": ["The learned potential PET-OMat, first guess at the structure, which DFT may not use (9 atoms): 16 s on 4 vCPUs (AMD EPYC).", "r²SCAN single point, 15 runs: from 14 s (9 atoms, 275 k-points, light settings) to 1.9 min (9 atoms, 784 k-points, spin-polarised) on 4 vCPUs (Intel Xeon), summing to 14 min.", "r²SCAN single point, 13 runs (spin-polarised): from 24 s to 1.7 min (both of those: 18 atoms, 198 k-points, light settings) on 16 vCPUs, summing to 10 min.", "r²SCAN relaxation, 5 runs (spin-polarised): from 11 s (9 atoms, 300 k-points, 5 steps) to 2.1 min (18 atoms, 135 k-points, 6 steps) on 16 vCPUs, summing to 7.5 min.", "r²SCAN single point, 8 runs (9 atoms, spin-polarised, light settings): from 1.7 min (300 k-points) to 9.7 min (432 k-points) on 4 vCPUs (Intel Xeon), summing to 47 min.", "r²SCAN single point with band energies (18 atoms, 300 k-points, bands at 153 k-points, spin-polarised): 79 s on 16 vCPUs (AMD EPYC).", "Together these used 9.2 vCPU-hours."]}}